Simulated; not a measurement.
{"formula": "Ba8PdP2", "space_group": "C2/m", "property": "electric field gradients and quadrupole couplings", "method": {"name": "r²SCAN", "program": "dft", "known_error": "In our tests on 74 crystals, none a known magnet or with a U, 83 quadrupole couplings lay typically 10% from the measured ones, but small ones can be far off, and in four salts with nearly degenerate d orbitals Fe's Mössbauer splittings were mostly 1.6 to 3 times too large."}, "notes": ["The gradients are for atoms at rest. Vzz is the tensor's principal value of largest size. A coupling is the size of eQVzz/h, for the isotope's tabulated quadrupole moment Q (Stone, IAEA, INDC(NDS)-0833, 2021). A site's number counts its element's sites in the structure's order.", "The gradients are those of the magnetic state, whose order, uneven filling of the orbitals or slight distortion can give a site a gradient or an asymmetry that the structure's symmetry forbids. Where it makes a site's atoms differ, the largest is given. An NQR line leaves out the hyperfine field of that order, which would split it."], "caution": "Some of these results are doubtful; see the notes after them.", "values": {"sites": {"Ba1": {"Vzz_1e21_V_per_m2": -18.4, "asymmetry": 0.19, "Vzz_axis": "towards a neighbouring P", "isotope": "137Ba", "quadrupole_coupling_size_MHz": 105, "highest_NQR_line_MHz": 52.8}, "Ba2": {"Vzz_1e21_V_per_m2": 16.1, "asymmetry": 0.33, "Vzz_axis": "along b", "isotope": "137Ba", "quadrupole_coupling_size_MHz": 92.1, "highest_NQR_line_MHz": 46.9}, "Ba3": {"Vzz_1e21_V_per_m2": -17.3, "asymmetry": 0.18, "Vzz_axis": "towards a neighbouring P", "isotope": "137Ba", "quadrupole_coupling_size_MHz": 98.5, "highest_NQR_line_MHz": 49.5}, "Pd": {"Vzz_1e21_V_per_m2": null}, "P": {"Vzz_1e21_V_per_m2": 2.15, "asymmetry": 0.11}}}, "structure": {"cell": {"a": 14.85, "b": 11.017, "c": 6.844, "beta": 90.45}, "sites": [["Ba", "4i", 0.1827, 0, 0.2498], ["Ba", "4i", 0.3944, 0, 0.744], ["Ba", "8j", 0.1024, 0.216, 0.7633], ["Pd", "2a", 0, 0, 0], ["P", "4i", 0.3945, 0, 0.2376]], "relaxed_in": "r²SCAN", "starting_structure": "a calculated one from the Alexandria database"}, "ground_state": {"method": "r²SCAN", "program": "dft", "energy_above_hull_meV_per_atom": null, "magnetic_order": "antiferromagnetic"}, "notes_on_the_results": {"notes": ["In 10²¹ V/m², Vzz comes out as +4.47 (asymmetry 0.25) at Pd. That isn't given as a value, since it's what is left of large parts that cancel, on which our codes have disagreed.", "At P, a coarser mesh of k-points may change the gradient by up to a quarter, or by 0.04 × 10²¹ V/m² where it is small.", "The remaining notes are on the crystal's structure and ground state.", "Each spin is spread over several atoms or lies between them. The spin density's absolute value adds up to 3.60 μB per formula unit, and the moments within atomic spheres, without their signs, to 0.16. The state that counts as parallel spins has a net moment of 1.11 μB per formula unit, though part of that state's own spin density is opposed, so that its absolute value adds up to 3.44. DFT often gives a metal weak moments that the real one lacks, so this one's may not be real."]}, "run_times": {"this_property": ["r²SCAN single point with electric field gradients, 3 runs (22 atoms, spin-polarised): from 7.9 min (180 k-points) to 35 min (96 k-points) on 32 vCPUs (Intel Xeon), summing to 51 min."]}}